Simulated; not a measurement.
{"material": "Li on diamond(111)", "family": "contacts to diamond", "design": {"semiconductor": "diamond", "face": "(111)", "contact": "Li", "termination": null}, "name": "Li on diamond(111)", "semiconductor": "diamond", "semiconductor_face": "(111)", "contact": "Li", "contact_structure": "bcc", "contact_space_group": "Im-3m", "spin": "none, so any magnetic order is left out", "terminating_element": null, "segregated_element": null, "method": "Periodic cells of alternating semiconductor and contact, each with two interfaces and its own orientation of the contact, which takes the strain. The learned potential PET-MAD chose each cell's endings and arrangement. Our DFT code then relaxed all but the semiconductor's middle in r²SCAN (PAW, 480 eV). A barrier joins r²SCAN's Fermi level to the bulk's HSE06 band edges through the electrostatic potential in that middle, with spin–orbit coupling in the valence edge. It and the interface energy are means of the cell's two interfaces. The interface energy is against the bulk semiconductor and the strained contact, whose strain energy is the learned potential's, at the chemical potentials given, which are in the middle of any range that is left free, and against the pure element for any added atoms. That with no reservoir has each cell at the potentials that favour it least, of those that the two crystals allow. A relaxation has settled once its forces are under 0.12 eV/Å and the next step promises under 0.03 eV, or once they are under 0.35 eV/Å and two steps have gained under 0.03 eV.", "check_against_measurements": {"summary": "This method failed its comparison with measurements on such contacts. Against published hole barriers of 38 contacts on bare or terminated diamond, it was 0.62 eV off (root mean square), and 0.31 eV too high on average. The difference between two contacts or terminations was 0.66 eV off, which ties with the 0.67 eV of predicting none. Compounds and interface energies are unchecked. That comparison came before terminated faces were made to keep their order, and a rerun of most of those cases was no better. The calculated gap is 5.30 eV, against a measured 5.47 (as quoted by Baumann and Nemanich, Journal of Applied Physics 83, 2072, 1998). So these values are this method's, and aren't known to be a real contact's.", "properties": {}}, "notes": ["every interface is clean and at 0 K; the search lets the outer 3 to 4 Å of each crystal mix, which for a reactive metal can take up most or all of the contact, as that may be only 11 Å thick", "the search is short and can miss the lowest arrangement, and the barriers have no image lowering or band bending", "the k-mesh is shifted to leave out the zone's centre, so states at a band's very edge aren't sampled; a negative barrier means that the Fermi level lies in the band, and its size is rough", "VASP supplied the band edges' small steps from the k-mesh to the true extrema, and the spin–orbit shift"], "caution": "Some of these results are doubtful; see the notes after them.", "electron_barrier_eV": 4.0, "hole_barrier_eV": 1.3, "hse06_band_gap_eV": 5.3, "interface_energy_J_per_m2": 1.82, "interface_energy_with_no_reservoir_J_per_m2": 1.82, "values_are": "means over the cells", "cells_without_a_result": 0, "barrier_standard_error_eV": 0.07, "barrier_standard_error_is": "from the 0.14 eV by which such a contact's cells usually scatter", "chemical_potentials_against_the_elements_eV": {"C": 0.0, "Li": 0.0}, "cells": [{"contact_face": "(110)", "contact_strains_percent": [1.1, -4.7], "area_angstrom2": 49.4, "formula": "C162Li30", "electron_barrier_eV": 4.0, "hole_barrier_eV": 1.3, "interface_energy_J_per_m2": 1.78, "k_mesh": [4, 4, 1], "largest_force_eV_per_angstrom": 0.252, "relaxation_settled": true, "thickest_mixed_layer_angstrom": 0.0, "contact_atoms": 30, "contact_atoms_over_3.6_angstrom_from_the_semiconductors": 12, "structure_from_the_learned_potential": {"lattice_angstrom": [[-1.259, 6.541, 0.0], [-7.553, 0.0, 0.0], [1.054, -2.099, 28.405]], "species": ["Li", "Li", "Li", "Li", "Li", "Li", "Li", "Li", "Li", "C", "C", "C", "C", "C", "C", "C", "C", "C", "C", "C", "C", "C", "C", "C", "C", "C", "C", "C", "C", "C", "C", "C", "C", "C", "C", "C", "C", "C", "C", "C", "C", "C", "C", "C", "C", "C", "C", "C", "C", "C", "C", "C", "C", "C", "C", "C", "C", "C", "C", "C", "C", "C", "C", "C", "C", "C", "C", "C", "C", "C", "C", "C", "C", "C", "C", "C", "C", "C", "C", "C", "C", "C", "C", "C", "C", "C", "C", "C", "C", "C", "C", "C", "C", "C", "C", "C", "C", "C", "C", "C", "C", "C", "C", "C", "C", "C", "C", "C", "C", "C", "C", "C", "C", "C", "C", "C", "C", "C", "C", "C", "C", "C", "C", "C", "C", "C", "C", "C", "C", "C", "C", "C", "C", "C", "C", "C", "C", "C", "C", "C", "C", "C", "C", "C", "C", "C", "C", "C", "C", "C", "C", "C", "C", "C", "C", "C", "C", "C", "C", "C", "C", "C", "C", "C", "C", "C", "C", "C", "C", "C", "C", "Li", "Li", "Li", "Li", "Li", "Li", "Li", "Li", "Li", "Li", "Li", "Li", "Li", "Li", "Li", "Li", "Li", "Li", "Li", "Li", "Li"], "cartesian_positions_angstrom": [[-5.039, 5.821, -10.014], [-6.305, 3.646, -9.99], [-2.513, 1.458, -9.991], [-3.771, 3.631, -9.997], [-5.051, 1.471, -9.997], [-7.574, 1.454, -9.988], [-2.52, 5.798, -9.98], [-1.244, 3.651, -9.983], [-7.56, 5.846, -9.98], [-1.264, 0.729, -8.491], [-3.782, 0.733, -8.498], [-6.299, 5.094, -8.494], [-5.041, 2.912, -8.496], [-2.52, 2.915, -8.495], [-3.784, 5.089, -8.495], [-7.556, 2.913, -8.492], [-1.263, 5.094, -8.49], [-6.3, 0.734, -8.492], [-2.522, 1.461, -8.002], [-3.782, 3.636, -8.001], [-5.039, 5.821, -8.003], [-7.557, 1.459, -7.999], [-6.296, 3.639, -7.998], [-5.039, 1.459, -8.002], [-7.556, 5.819, -7.997], [-2.524, 5.817, -7.996], [-1.262, 3.639, -7.999], [-5.041, 5.819, -6.415], [-6.292, 3.641, -6.412], [-7.558, 1.457, -6.415], [-2.516, 1.456, -6.416], [-3.779, 3.638, -6.414], [-5.039, 1.461, -6.417], [-7.552, 5.812, -6.414], [-2.522, 5.818, -6.411], [-1.265, 3.642, -6.416], [-7.556, 4.36, -5.911], [-2.523, 0.003, -5.914], [0.0, 0.001, -5.915], [-6.298, 2.186, -5.916], [-2.523, 4.364, -5.907], [-5.04, 0.006, -5.915], [-3.777, 2.182, -5.914], [-5.035, 4.367, -5.909], [-1.261, 2.189, -5.914], [-7.552, 4.365, -4.366], [-3.774, 2.179, -4.368], [0.001, 0.0, -4.37], [-6.297, 2.183, -4.37], [-2.525, 4.366, -4.362], [-5.034, 4.359, -4.365], [-1.262, 2.18, -4.368], [-3.781, 6.549, -4.368], [-5.04, 0.005, -4.369], [-5.035, 2.905, -3.858], [-6.29, 5.09, -3.857], [-6.299, 0.732, -3.852], [-2.519, 2.91, -3.854], [-3.783, 5.095, -3.854], [-3.782, 0.729, -3.851], [-7.556, 2.91, -3.855], [-1.262, 5.087, -3.855], [-1.258, 0.727, -3.854], [-5.036, 2.907, -2.313], [-6.294, 5.088, -2.313], [-6.294, 0.727, -2.313], [-2.518, 2.907, -2.313], [-3.777, 5.088, -2.313], [-3.777, 0.727, -2.313], [-7.553, 2.907, -2.313], [-1.259, 5.088, -2.313], [-1.259, 0.727, -2.313], [-3.777, 3.634, -1.799], [-5.036, 5.814, -1.799], [-5.036, 1.454, -1.799], [-1.259, 3.634, -1.799], [-2.518, 5.814, -1.799], [-2.518, 1.454, -1.799], [-6.294, 3.634, -1.799], [-7.553, 5.814, -1.799], [-7.553, 1.454, -1.799], [-3.777, 3.634, -0.257], [-5.036, 5.814, -0.257], [-5.036, 1.454, -0.257], [-1.259, 3.634, -0.257], [-2.518, 5.814, -0.257], [-2.518, 1.454, -0.257], [-6.294, 3.634, -0.257], [-7.553, 5.814, -0.257], [-7.553, 1.454, -0.257], [-2.518, 4.361, 0.257], [-3.777, 6.541, 0.257], [-3.777, 2.18, 0.257], [-7.553, 4.361, 0.257], [-1.259, 6.541, 0.257], [-1.259, 2.18, 0.257], [-5.036, 4.361, 0.257], [-6.294, 6.541, 0.257], [-6.294, 2.18, 0.257], [-2.518, 4.361, 1.799], [-3.777, 6.541, 1.799], [-3.777, 2.18, 1.799], [-7.553, 4.361, 1.799], [-1.259, 6.541, 1.799], [-1.259, 2.18, 1.799], [-5.036, 4.361, 1.799], [-6.294, 6.541, 1.799], [-6.294, 2.18, 1.799], [-1.259, 5.088, 2.313], [-1.259, 0.727, 2.313], [-2.518, 2.907, 2.313], [-6.294, 5.088, 2.313], [-6.294, 0.727, 2.313], [-7.553, 2.907, 2.313], [-3.777, 5.088, 2.313], [-3.777, 0.727, 2.313], [-5.036, 2.907, 2.313], [-1.261, 5.086, 3.855], [-1.263, 0.725, 3.854], [-2.518, 2.904, 3.855], [-6.297, 5.087, 3.854], [-6.302, 0.727, 3.855], [-7.556, 2.906, 3.854], [-3.782, 5.09, 3.855], [-3.782, 0.728, 3.856], [-5.035, 2.906, 3.855], [-5.04, 5.816, 4.369], [-2.52, 5.813, 4.37], [-3.776, 3.635, 4.368], [-7.556, 5.814, 4.368], [-1.261, 3.633, 4.369], [-2.521, 1.452, 4.369], [-6.296, 3.633, 4.367], [-5.042, 1.452, 4.369], [-7.559, 1.454, 4.371], [-5.041, 5.817, 5.914], [-3.785, 3.629, 5.916], [-2.519, 5.812, 5.917], [-7.562, 5.814, 5.914], [-2.521, 1.45, 5.915], [-6.295, 3.631, 5.913], [-5.04, 1.454, 5.914], [-1.261, 3.637, 5.913], [-7.559, 1.46, 5.915], [-1.263, 6.548, 6.416], [-7.552, 4.36, 6.414], [-5.042, -0.0, 6.417], [-2.524, 4.356, 6.417], [-6.298, 2.18, 6.419], [-1.266, 2.184, 6.418], [-2.52, -0.003, 6.419], [-3.779, 2.177, 6.421], [-5.041, 4.363, 6.417], [-8.821, 6.547, 7.999], [-7.562, 4.365, 7.997], [-1.268, 2.185, 8.0], [-6.302, 2.186, 8.001], [-2.524, 4.36, 8.002], [-2.524, -0.003, 8.004], [-5.042, 0.0, 8.003], [-3.782, 2.177, 8.007], [-5.042, 4.36, 8.002], [-1.268, 0.729, 8.491], [-7.563, 2.91, 8.489], [-1.268, 5.092, 8.49], [-6.301, 0.732, 8.49], [-6.302, 5.086, 8.493], [-5.039, 2.907, 8.495], [-2.526, 2.906, 8.495], [-3.782, 0.723, 8.497], [-3.783, 5.085, 8.495], [-1.27, 2.16, 9.989], [-7.587, 4.352, 9.984], [-6.31, 2.207, 9.988], [-3.776, 6.532, 10.002], [-7.552, 0.009, 9.991], [-6.318, 6.541, 9.993], [-5.057, 4.371, 10.001], [-2.523, 4.356, 9.992], [-3.79, 2.177, 10.017], [-3.506, 0.417, 12.878], [-6.15, 1.633, 12.892], [-1.407, 2.565, 12.865], [-4.055, 3.797, 12.886], [-6.873, 4.771, 12.884], [-1.947, 5.962, 12.901], [-3.707, 2.076, 15.502], [-6.367, 3.273, 15.532], [-1.615, 4.248, 15.505], [-4.268, 5.434, 15.522], [-7.066, 6.457, 15.491], [-0.915, 1.067, 15.515]]}, "structure_relaxed_in_r2scan": {"lattice_angstrom": [[-1.259, 6.541, 0.0], [-7.553, 0.0, 0.0], [1.079, -2.138, 28.068]], "species": ["Li", "Li", "Li", "Li", "Li", "Li", "Li", "Li", "Li", "C", "C", "C", "C", "C", "C", "C", "C", "C", "C", "C", "C", "C", "C", "C", "C", "C", "C", "C", "C", "C", "C", "C", "C", "C", "C", "C", "C", "C", "C", "C", "C", "C", "C", "C", "C", "C", "C", "C", "C", "C", "C", "C", "C", "C", "C", "C", "C", "C", "C", "C", "C", "C", "C", "C", "C", "C", "C", "C", "C", "C", "C", "C", "C", "C", "C", "C", "C", "C", "C", "C", "C", "C", "C", "C", "C", "C", "C", "C", "C", "C", "C", "C", "C", "C", "C", "C", "C", "C", "C", "C", "C", "C", "C", "C", "C", "C", "C", "C", "C", "C", "C", "C", "C", "C", "C", "C", "C", "C", "C", "C", "C", "C", "C", "C", "C", "C", "C", "C", "C", "C", "C", "C", "C", "C", "C", "C", "C", "C", "C", "C", "C", "C", "C", "C", "C", "C", "C", "C", "C", "C", "C", "C", "C", "C", "C", "C", "C", "C", "C", "C", "C", "C", "C", "C", "C", "C", "C", "C", "C", "C", "C", "Li", "Li", "Li", "Li", "Li", "Li", "Li", "Li", "Li", "Li", "Li", "Li", "Li", "Li", "Li", "Li", "Li", "Li", "Li", "Li", "Li"], "cartesian_positions_angstrom": [[-5.035, 5.819, -10.017], [-6.297, 3.637, -10.016], [-2.511, 1.456, -10.018], [-3.772, 3.627, -10.001], [-5.046, 1.463, -9.996], [-7.562, 1.443, -9.998], [-2.515, 5.799, -9.992], [-1.244, 3.644, -9.995], [-7.552, 5.828, -9.982], [-1.258, 0.728, -8.476], [-3.776, 0.73, -8.476], [-6.294, 5.091, -8.475], [-5.036, 2.912, -8.474], [-2.515, 2.91, -8.475], [-3.776, 5.09, -8.473], [-7.552, 2.91, -8.474], [-1.257, 5.091, -8.47], [-6.295, 0.732, -8.47], [-2.516, 1.456, -8.002], [-3.776, 3.638, -8.0], [-5.036, 5.818, -8.004], [-7.555, 1.458, -7.998], [-6.295, 3.638, -8.001], [-5.035, 1.459, -7.998], [-7.552, 5.819, -7.995], [-2.518, 5.819, -7.996], [-1.258, 3.638, -7.997], [-5.033, 5.819, -6.419], [-6.295, 3.632, -6.418], [-7.553, 1.459, -6.417], [-2.519, 1.454, -6.417], [-3.776, 3.637, -6.416], [-5.032, 1.453, -6.415], [-7.554, 5.819, -6.414], [-2.515, 5.812, -6.414], [-1.254, 3.638, -6.414], [-7.549, 4.366, -5.919], [-2.514, 0.001, -5.92], [-0.001, 0.006, -5.919], [-6.291, 2.18, -5.919], [-2.516, 4.361, -5.921], [-5.036, -0.0, -5.917], [-3.776, 2.184, -5.918], [-5.039, 4.364, -5.919], [-1.261, 2.183, -5.92], [-7.555, 4.359, -4.366], [-3.779, 2.182, -4.364], [-0.003, 0.004, -4.365], [-6.293, 2.179, -4.365], [-2.516, 4.36, -4.369], [-5.036, 4.365, -4.364], [-1.259, 2.185, -4.366], [-3.776, 6.54, -4.366], [-5.031, 0.001, -4.364], [-5.036, 2.912, -3.858], [-6.297, 5.087, -3.857], [-6.293, 0.725, -3.855], [-2.52, 2.908, -3.856], [-3.775, 5.086, -3.855], [-3.774, 0.73, -3.854], [-7.552, 2.906, -3.854], [-1.259, 5.09, -3.856], [-1.261, 0.732, -3.855], [-5.036, 2.907, -2.313], [-6.294, 5.088, -2.313], [-6.294, 0.727, -2.313], [-2.518, 2.907, -2.313], [-3.777, 5.088, -2.313], [-3.777, 0.727, -2.313], [-7.553, 2.907, -2.313], [-1.259, 5.088, -2.313], [-1.259, 0.727, -2.313], [-3.777, 3.634, -1.799], [-5.036, 5.814, -1.799], [-5.036, 1.454, -1.799], [-1.259, 3.634, -1.799], [-2.518, 5.814, -1.799], [-2.518, 1.454, -1.799], [-6.294, 3.634, -1.799], [-7.553, 5.814, -1.799], [-7.553, 1.454, -1.799], [-3.777, 3.634, -0.257], [-5.036, 5.814, -0.257], [-5.036, 1.454, -0.257], [-1.259, 3.634, -0.257], [-2.518, 5.814, -0.257], [-2.518, 1.454, -0.257], [-6.294, 3.634, -0.257], [-7.553, 5.814, -0.257], [-7.553, 1.454, -0.257], [-2.518, 4.361, 0.257], [-3.777, 6.541, 0.257], [-3.777, 2.18, 0.257], [-7.553, 4.361, 0.257], [-1.259, 6.541, 0.257], [-1.259, 2.18, 0.257], [-5.036, 4.361, 0.257], [-6.294, 6.541, 0.257], [-6.294, 2.18, 0.257], [-2.518, 4.361, 1.799], [-3.777, 6.541, 1.799], [-3.777, 2.18, 1.799], [-7.553, 4.361, 1.799], [-1.259, 6.541, 1.799], [-1.259, 2.18, 1.799], [-5.036, 4.361, 1.799], [-6.294, 6.541, 1.799], [-6.294, 2.18, 1.799], [-1.259, 5.088, 2.313], [-1.259, 0.727, 2.313], [-2.518, 2.907, 2.313], [-6.294, 5.088, 2.313], [-6.294, 0.727, 2.313], [-7.553, 2.907, 2.313], [-3.777, 5.088, 2.313], [-3.777, 0.727, 2.313], [-5.036, 2.907, 2.313], [-1.256, 5.088, 3.855], [-1.255, 0.728, 3.855], [-2.519, 2.906, 3.856], [-6.294, 5.085, 3.854], [-6.291, 0.725, 3.855], [-7.553, 2.908, 3.854], [-3.778, 5.083, 3.856], [-3.775, 0.723, 3.855], [-5.037, 2.902, 3.856], [-5.036, 5.811, 4.367], [-2.517, 5.814, 4.362], [-3.779, 3.629, 4.368], [-7.55, 5.814, 4.365], [-1.258, 3.633, 4.362], [-2.516, 1.451, 4.366], [-6.294, 3.633, 4.367], [-5.033, 1.449, 4.37], [-7.548, 1.455, 4.364], [-5.032, 5.813, 5.921], [-3.773, 3.631, 5.921], [-2.513, 5.812, 5.915], [-7.551, 5.809, 5.918], [-2.514, 1.451, 5.918], [-6.292, 3.627, 5.92], [-5.03, 1.45, 5.923], [-1.257, 3.631, 5.916], [-7.553, 1.45, 5.916], [-1.255, 6.539, 6.414], [-7.55, 4.356, 6.415], [-5.035, -0.004, 6.416], [-2.514, 4.359, 6.416], [-6.292, 2.173, 6.415], [-1.256, 2.178, 6.415], [-2.512, -0.003, 6.416], [-3.772, 2.177, 6.417], [-5.034, 4.358, 6.417], [-8.808, 6.537, 7.997], [-7.551, 4.357, 7.997], [-1.257, 2.176, 7.996], [-6.29, 2.176, 7.997], [-2.515, 4.355, 8.001], [-2.515, -0.007, 8.0], [-5.033, -0.004, 8.001], [-3.773, 2.175, 8.002], [-5.033, 4.354, 8.0], [-1.256, 0.722, 8.47], [-7.551, 2.903, 8.471], [-1.258, 5.085, 8.474], [-6.291, 0.725, 8.475], [-6.293, 5.083, 8.475], [-5.032, 2.903, 8.476], [-2.516, 2.903, 8.476], [-3.773, 0.722, 8.478], [-3.774, 5.081, 8.475], [-1.254, 2.167, 9.985], [-7.561, 4.351, 9.995], [-6.292, 2.191, 9.993], [-3.764, 6.533, 10.0], [-7.54, 0.009, 9.997], [-6.296, 6.539, 10.017], [-5.037, 4.366, 10.003], [-2.511, 4.358, 10.018], [-3.774, 2.176, 10.019], [-3.484, 0.45, 12.793], [-6.181, 1.558, 12.813], [-1.381, 2.639, 12.813], [-4.074, 3.753, 12.802], [-6.82, 4.811, 12.795], [-1.992, 5.936, 12.794], [-3.689, 2.128, 15.304], [-6.408, 3.211, 15.3], [-1.581, 4.321, 15.29], [-4.301, 5.401, 15.309], [-7.029, 6.485, 15.308], [-0.964, 1.04, 15.315]]}}, {"contact_face": "(110)", "contact_strains_percent": [2.4, 0.4], "area_angstrom2": 43.9, "formula": "C144Li26", "electron_barrier_eV": 4.03, "hole_barrier_eV": 1.27, "interface_energy_J_per_m2": 1.78, "k_mesh": [6, 4, 1], "largest_force_eV_per_angstrom": 0.306, "relaxation_settled": true, "thickest_mixed_layer_angstrom": 0.0, "contact_atoms": 26, "contact_atoms_over_3.6_angstrom_from_the_semiconductors": 10, "structure_from_the_learned_potential": {"lattice_angstrom": [[-5.035, 0.0, 0.0], [2.518, -8.722, 0.0], [2.524, -1.473, 28.334]], "species": ["Li", "Li", "Li", "Li", "Li", "Li", "Li", "Li", "C", "C", "C", "C", "C", "C", "C", "C", "C", "C", "C", "C", "C", "C", "C", "C", "C", "C", "C", "C", "C", "C", "C", "C", "C", "C", "C", "C", "C", "C", "C", "C", "C", "C", "C", "C", "C", "C", "C", "C", "C", "C", "C", "C", "C", "C", "C", "C", "C", "C", "C", "C", "C", "C", "C", "C", "C", "C", "C", "C", "C", "C", "C", "C", "C", "C", "C", "C", "C", "C", "C", "C", "C", "C", "C", "C", "C", "C", "C", "C", "C", "C", "C", "C", "C", "C", "C", "C", "C", "C", "C", "C", "C", "C", "C", "C", "C", "C", "C", "C", "C", "C", "C", "C", "C", "C", "C", "C", "C", "C", "C", "C", "C", "C", "C", "C", "C", "C", "C", "C", "C", "C", "C", "C", "C", "C", "C", "C", "C", "C", "C", "C", "C", "C", "C", "C", "C", "C", "C", "C", "C", "C", "C", "C", "Li", "Li", "Li", "Li", "Li", "Li", "Li", "Li", "Li", "Li", "Li", "Li", "Li", "Li", "Li", "Li", "Li", "Li"], "cartesian_positions_angstrom": [[-0.001, -7.266, -9.994], [-2.516, -7.265, -9.995], [-1.259, -5.069, -10.006], [-1.258, -0.738, -10.006], [0.014, -2.904, -9.986], [-2.53, -2.903, -9.985], [-3.777, -0.701, -9.967], [1.258, -5.107, -9.974], [1.257, -7.993, -8.492], [-1.261, -3.632, -8.495], [-1.259, -7.99, -8.49], [-0.004, -5.815, -8.493], [-2.52, -1.452, -8.491], [-3.776, -3.636, -8.49], [0.002, -1.454, -8.49], [-2.517, -5.815, -8.494], [-0.001, -7.268, -8.0], [-1.261, -5.086, -8.002], [-2.517, -7.268, -8.004], [-1.258, -0.726, -7.999], [-0.002, -2.91, -8.004], [1.258, -5.09, -8.001], [-2.518, -2.905, -8.002], [-3.776, -0.723, -7.994], [-1.26, -5.087, -6.416], [-0.0, -7.274, -6.416], [-1.269, -0.721, -6.411], [-2.519, -7.27, -6.422], [1.258, -5.089, -6.419], [-3.789, -0.732, -6.41], [-2.532, -2.905, -6.42], [-0.012, -2.908, -6.421], [-1.272, -2.18, -5.918], [-2.52, -4.359, -5.916], [-3.79, -2.188, -5.908], [0.0, -4.362, -5.91], [1.259, -6.543, -5.907], [-0.013, -8.726, -5.911], [-2.527, -8.72, -5.912], [-1.26, -6.542, -5.916], [0.004, -4.361, -4.363], [-1.264, -2.182, -4.369], [-3.777, -2.179, -4.363], [-2.514, -4.358, -4.371], [-2.52, 0.003, -4.365], [1.257, -6.538, -4.362], [-0.01, -0.006, -4.367], [-1.26, -6.547, -4.368], [-0.004, -1.457, -3.853], [1.256, -7.99, -3.851], [-0.005, -5.817, -3.854], [-2.52, -1.451, -3.852], [-1.269, -8.0, -3.854], [-2.517, -5.812, -3.857], [-3.772, -3.633, -3.855], [-1.256, -3.636, -3.852], [0.0, -1.454, -2.313], [1.259, -7.995, -2.313], [0.0, -5.814, -2.313], [-2.518, -1.454, -2.313], [-1.259, -7.995, -2.313], [-2.518, -5.814, -2.313], [-3.777, -3.634, -2.313], [-1.259, -3.634, -2.313], [-3.777, -0.727, -1.799], [-2.518, -7.268, -1.799], [1.259, -5.088, -1.799], [-1.259, -0.727, -1.799], [0.0, -7.268, -1.799], [-1.259, -5.088, -1.799], [-2.518, -2.907, -1.799], [0.0, -2.907, -1.799], [-3.777, -0.727, -0.257], [-2.518, -7.268, -0.257], [1.259, -5.088, -0.257], [-1.259, -0.727, -0.257], [0.0, -7.268, -0.257], [-1.259, -5.088, -0.257], [-2.518, -2.907, -0.257], [0.0, -2.907, -0.257], [-2.518, 0.0, 0.257], [-1.259, -6.541, 0.257], [-2.518, -4.361, 0.257], [0.0, 0.0, 0.257], [1.259, -6.541, 0.257], [0.0, -4.361, 0.257], [-1.259, -2.18, 0.257], [-3.777, -2.18, 0.257], [-2.518, 0.0, 1.799], [-1.259, -6.541, 1.799], [-2.518, -4.361, 1.799], [0.0, 0.0, 1.799], [1.259, -6.541, 1.799], [0.0, -4.361, 1.799], [-1.259, -2.18, 1.799], [-3.777, -2.18, 1.799], [1.259, -7.995, 2.313], [0.0, -5.814, 2.313], [-1.259, -3.634, 2.313], [-1.259, -7.995, 2.313], [-2.518, -5.814, 2.313], [-3.777, -3.634, 2.313], [0.0, -1.454, 2.313], [-2.518, -1.454, 2.313], [1.257, -7.994, 3.854], [-0.004, -5.813, 3.854], [-1.259, -3.632, 3.854], [-1.258, -8.001, 3.856], [-2.517, -5.816, 3.852], [-3.776, -3.636, 3.855], [-0.0, -1.453, 3.851], [-2.517, -1.454, 3.853], [-3.776, -0.733, 4.37], [-2.519, -2.907, 4.365], [1.259, -5.09, 4.368], [-1.262, -5.085, 4.367], [0.001, -2.906, 4.363], [-0.002, -7.266, 4.368], [-2.517, -7.268, 4.367], [-1.258, -0.726, 4.365], [1.258, -5.09, 5.915], [-3.777, -0.731, 5.914], [-2.518, -2.915, 5.91], [-1.255, -5.086, 5.912], [-0.003, -2.908, 5.907], [-1.261, -0.724, 5.911], [0.003, -7.272, 5.913], [-2.517, -7.273, 5.913], [-3.776, -2.186, 6.407], [0.002, -4.359, 6.418], [-1.262, -2.181, 6.412], [1.261, -6.545, 6.413], [-0.004, -8.723, 6.417], [-2.517, -4.367, 6.416], [2.52, -8.725, 6.417], [-1.257, -6.542, 6.41], [-3.781, -2.182, 7.992], [1.255, -6.544, 7.995], [-2.522, -4.36, 7.999], [-0.005, -4.363, 8.001], [-1.263, -2.183, 8.0], [2.516, -8.728, 8.001], [-0.005, -8.726, 8.001], [-1.262, -6.544, 7.998], [-0.003, -5.818, 8.49], [-2.522, -5.816, 8.488], [-3.782, -3.635, 8.488], [-2.522, -1.459, 8.49], [-0.005, -1.459, 8.492], [-1.263, -7.997, 8.492], [-1.263, -3.638, 8.492], [1.256, -8.001, 8.486], [-3.788, -2.164, 9.977], [1.249, -6.569, 9.974], [0.003, -4.364, 9.984], [-2.54, -4.364, 9.983], [-1.269, -6.526, 10.003], [-1.27, -2.198, 10.006], [2.508, -8.726, 9.997], [-0.01, -8.726, 9.998], [-1.253, -4.296, 12.897], [1.259, -6.121, 12.828], [-1.26, -7.822, 12.862], [-1.261, -0.819, 12.852], [-3.775, -2.513, 12.827], [-1.245, -6.093, 15.49], [1.271, -7.819, 15.464], [-3.763, -0.818, 15.485], [-1.246, -2.526, 15.506], [-3.757, -4.316, 15.401]]}, "structure_relaxed_in_r2scan": {"lattice_angstrom": [[-5.035, 0.0, 0.0], [2.518, -8.722, 0.0], [2.512, -1.5, 28.085]], "species": ["Li", "Li", "Li", "Li", "Li", "Li", "Li", "Li", "C", "C", "C", "C", "C", "C", "C", "C", "C", "C", "C", "C", "C", "C", "C", "C", "C", "C", "C", "C", "C", "C", "C", "C", "C", "C", "C", "C", "C", "C", "C", "C", "C", "C", "C", "C", "C", "C", "C", "C", "C", "C", "C", "C", "C", "C", "C", "C", "C", "C", "C", "C", "C", "C", "C", "C", "C", "C", "C", "C", "C", "C", "C", "C", "C", "C", "C", "C", "C", "C", "C", "C", "C", "C", "C", "C", "C", "C", "C", "C", "C", "C", "C", "C", "C", "C", "C", "C", "C", "C", "C", "C", "C", "C", "C", "C", "C", "C", "C", "C", "C", "C", "C", "C", "C", "C", "C", "C", "C", "C", "C", "C", "C", "C", "C", "C", "C", "C", "C", "C", "C", "C", "C", "C", "C", "C", "C", "C", "C", "C", "C", "C", "C", "C", "C", "C", "C", "C", "C", "C", "C", "C", "C", "C", "Li", "Li", "Li", "Li", "Li", "Li", "Li", "Li", "Li", "Li", "Li", "Li", "Li", "Li", "Li", "Li", "Li", "Li"], "cartesian_positions_angstrom": [[-0.008, -7.271, -9.988], [-2.518, -7.271, -9.985], [-1.264, -5.074, -9.993], [-1.264, -0.742, -9.998], [0.008, -2.911, -9.988], [-2.535, -2.91, -9.988], [-3.781, -0.718, -9.967], [1.254, -5.107, -9.971], [1.255, -7.997, -8.468], [-1.263, -3.634, -8.469], [-1.264, -7.999, -8.464], [-0.006, -5.816, -8.467], [-2.523, -1.46, -8.468], [-3.782, -3.638, -8.467], [-0.004, -1.455, -8.468], [-2.522, -5.818, -8.468], [-0.005, -7.27, -7.992], [-1.266, -5.09, -7.994], [-2.521, -7.27, -7.987], [-1.266, -0.731, -7.992], [-0.005, -2.907, -7.989], [1.256, -5.091, -7.988], [-2.523, -2.913, -7.988], [-3.779, -0.734, -7.987], [-1.261, -5.097, -6.416], [-0.0, -7.272, -6.416], [-1.266, -0.723, -6.412], [-2.524, -7.269, -6.407], [1.258, -5.088, -6.41], [-3.78, -0.73, -6.411], [-2.527, -2.906, -6.407], [-0.006, -2.914, -6.408], [-1.265, -2.179, -5.918], [-2.516, -4.363, -5.916], [-3.786, -2.182, -5.909], [-0.006, -4.37, -5.91], [1.252, -6.541, -5.912], [-0.008, -8.722, -5.914], [-2.521, -8.724, -5.914], [-1.259, -6.549, -5.915], [-0.0, -4.361, -4.36], [-1.265, -2.181, -4.367], [-3.778, -2.182, -4.358], [-2.518, -4.358, -4.363], [-2.518, -0.002, -4.363], [1.257, -6.539, -4.361], [-0.005, -0.007, -4.363], [-1.263, -6.548, -4.363], [-0.005, -1.46, -3.855], [1.258, -7.993, -3.854], [-0.006, -5.816, -3.856], [-2.52, -1.455, -3.852], [-1.264, -8.001, -3.855], [-2.518, -5.813, -3.856], [-3.778, -3.635, -3.853], [-1.258, -3.633, -3.853], [0.0, -1.454, -2.313], [1.259, -7.995, -2.313], [0.0, -5.814, -2.313], [-2.518, -1.454, -2.313], [-1.259, -7.995, -2.313], [-2.518, -5.814, -2.313], [-3.777, -3.634, -2.313], [-1.259, -3.634, -2.313], [-3.777, -0.727, -1.799], [-2.518, -7.268, -1.799], [1.259, -5.088, -1.799], [-1.259, -0.727, -1.799], [0.0, -7.268, -1.799], [-1.259, -5.088, -1.799], [-2.518, -2.907, -1.799], [0.0, -2.907, -1.799], [-3.777, -0.727, -0.257], [-2.518, -7.268, -0.257], [1.259, -5.088, -0.257], [-1.259, -0.727, -0.257], [0.0, -7.268, -0.257], [-1.259, -5.088, -0.257], [-2.518, -2.907, -0.257], [0.0, -2.907, -0.257], [-2.518, 0.0, 0.257], [-1.259, -6.541, 0.257], [-2.518, -4.361, 0.257], [0.0, 0.0, 0.257], [1.259, -6.541, 0.257], [0.0, -4.361, 0.257], [-1.259, -2.18, 0.257], [-3.777, -2.18, 0.257], [-2.518, 0.0, 1.799], [-1.259, -6.541, 1.799], [-2.518, -4.361, 1.799], [0.0, 0.0, 1.799], [1.259, -6.541, 1.799], [0.0, -4.361, 1.799], [-1.259, -2.18, 1.799], [-3.777, -2.18, 1.799], [1.259, -7.995, 2.313], [0.0, -5.814, 2.313], [-1.259, -3.634, 2.313], [-1.259, -7.995, 2.313], [-2.518, -5.814, 2.313], [-3.777, -3.634, 2.313], [0.0, -1.454, 2.313], [-2.518, -1.454, 2.313], [1.26, -7.993, 3.851], [0.002, -5.816, 3.852], [-1.256, -3.629, 3.855], [-1.256, -7.993, 3.855], [-2.515, -5.815, 3.853], [-3.775, -3.63, 3.852], [0.005, -1.454, 3.856], [-2.518, -1.45, 3.857], [-3.775, -0.721, 4.373], [-2.517, -2.906, 4.368], [1.26, -5.086, 4.354], [-1.255, -5.086, 4.355], [0.004, -2.906, 4.371], [0.003, -7.268, 4.36], [-2.517, -7.269, 4.359], [-1.255, -0.723, 4.368], [1.262, -5.088, 5.904], [-3.775, -0.725, 5.924], [-2.516, -2.908, 5.92], [-1.255, -5.091, 5.906], [0.004, -2.904, 5.921], [-1.254, -0.724, 5.92], [0.004, -7.264, 5.911], [-2.514, -7.261, 5.91], [-3.773, -2.179, 6.415], [0.003, -4.362, 6.408], [-1.257, -2.179, 6.417], [1.262, -6.537, 6.412], [0.004, -8.717, 6.412], [-2.514, -4.366, 6.409], [2.521, -8.713, 6.414], [-1.254, -6.54, 6.416], [-3.773, -2.173, 7.99], [1.262, -6.54, 7.99], [-2.515, -4.362, 7.99], [0.004, -4.362, 7.99], [-1.256, -2.174, 7.996], [2.52, -8.716, 7.993], [0.005, -8.715, 7.992], [-1.255, -6.541, 7.996], [0.005, -5.814, 8.47], [-2.515, -5.815, 8.47], [-3.773, -3.628, 8.466], [-2.514, -1.447, 8.47], [0.003, -1.447, 8.47], [-1.256, -7.994, 8.474], [-1.256, -3.632, 8.468], [1.263, -7.993, 8.472], [-3.773, -2.166, 9.971], [1.263, -6.553, 9.974], [0.016, -4.359, 9.988], [-2.526, -4.358, 9.988], [-1.255, -6.524, 9.998], [-1.255, -2.19, 9.999], [2.521, -8.719, 9.992], [0.004, -8.719, 9.993], [-1.26, -4.308, 12.816], [1.258, -6.037, 12.844], [-1.259, -7.806, 12.828], [-1.259, -0.819, 12.824], [-3.777, -2.576, 12.85], [-1.247, -6.036, 15.269], [1.27, -7.805, 15.282], [-3.766, -0.818, 15.294], [-1.246, -2.578, 15.263], [-3.765, -4.308, 15.293]]}}, {"contact_face": "(211)", "contact_strains_percent": [2.4, -3.4], "area_angstrom2": 43.9, "formula": "C160Li28", "electron_barrier_eV": 3.97, "hole_barrier_eV": 1.33, "interface_energy_J_per_m2": 1.82, "k_mesh": [6, 4, 1], "largest_force_eV_per_angstrom": 0.269, "relaxation_settled": true, "thickest_mixed_layer_angstrom": 0.0, "contact_atoms": 28, "contact_atoms_over_3.6_angstrom_from_the_semiconductors": 12, "structure_from_the_learned_potential": {"lattice_angstrom": [[5.035, 0.0, 0.0], [0.0, 8.722, 0.0], [-0.014, 4.315, 30.386]], "species": ["Li", "Li", "Li", "Li", "Li", "Li", "Li", "Li", "Li", "Li", "Li", "C", "C", "C", "C", "C", "C", "C", "C", "C", "C", "C", "C", "C", "C", "C", "C", "C", "C", "C", "C", "C", "C", "C", "C", "C", "C", "C", "C", "C", "C", "C", "C", "C", "C", "C", "C", "C", "C", "C", "C", "C", "C", "C", "C", "C", "C", "C", "C", "C", "C", "C", "C", "C", "C", "C", "C", "C", "C", "C", "C", "C", "C", "C", "C", "C", "C", "C", "C", "C", "C", "C", "C", "C", "C", "C", "C", "C", "C", "C", "C", "C", "C", "C", "C", "C", "C", "C", "C", "C", "C", "C", "C", "C", "C", "C", "C", "C", "C", "C", "C", "C", "C", "C", "C", "C", "C", "C", "C", "C", "C", "C", "C", "C", "C", "C", "C", "C", "C", "C", "C", "C", "C", "C", "C", "C", "C", "C", "C", "C", "C", "C", "C", "C", "C", "C", "C", "C", "C", "C", "C", "C", "C", "C", "C", "C", "C", "C", "C", "C", "C", "C", "C", "C", "C", "C", "C", "C", "C", "C", "C", "Li", "Li", "Li", "Li", "Li", "Li", "Li", "Li", "Li", "Li", "Li", "Li", "Li", "Li", "Li", "Li", "Li"], "cartesian_positions_angstrom": [[1.26, 0.731, -14.843], [1.261, 3.619, -14.924], [1.261, 6.535, -14.892], [3.776, 5.098, -12.045], [3.776, 0.731, -12.056], [2.518, 2.914, -12.054], [2.516, 7.276, -12.054], [5.034, 2.915, -12.054], [5.036, 7.276, -12.054], [1.259, 5.092, -12.055], [1.258, 0.737, -12.042], [3.776, 6.546, -10.545], [3.775, 2.185, -10.545], [5.033, 4.366, -10.545], [2.519, 4.366, -10.542], [5.033, 8.727, -10.544], [1.255, 6.544, -10.543], [2.517, 0.005, -10.542], [1.256, 2.185, -10.542], [3.779, 5.093, -10.05], [2.517, 7.271, -10.054], [3.777, 0.733, -10.053], [5.033, 7.274, -10.054], [1.258, 5.09, -10.054], [2.518, 2.91, -10.053], [5.033, 2.913, -10.053], [1.257, 0.731, -10.05], [3.776, 5.089, -8.467], [2.514, 7.27, -8.468], [-0.002, 7.262, -8.469], [1.262, 5.097, -8.467], [3.78, 0.718, -8.468], [1.263, 0.724, -8.465], [0.003, 2.908, -8.465], [2.52, 2.904, -8.466], [1.253, 7.991, -7.961], [3.777, 3.636, -7.968], [5.034, 5.811, -7.956], [5.036, 1.45, -7.969], [2.524, 1.449, -7.965], [3.776, 7.988, -7.964], [1.263, 3.641, -7.97], [2.522, 5.818, -7.96], [5.041, 5.807, -6.408], [3.779, 3.629, -6.421], [5.035, 1.455, -6.423], [2.521, 1.448, -6.418], [3.778, 7.991, -6.416], [1.258, 7.991, -6.414], [1.261, 3.628, -6.424], [2.519, 5.813, -6.412], [2.518, 4.356, -5.91], [3.78, 6.537, -5.906], [5.039, 4.35, -5.905], [2.518, 8.717, -5.903], [3.778, 2.177, -5.904], [5.036, 0.002, -5.909], [1.261, 6.54, -5.898], [1.26, 2.176, -5.911], [3.776, 6.541, -4.366], [2.519, 4.354, -4.368], [-0.0, 4.36, -4.364], [3.777, 2.181, -4.363], [1.259, 6.537, -4.356], [1.258, 2.178, -4.368], [5.038, -0.002, -4.368], [2.521, 8.723, -4.362], [3.775, 5.086, -3.855], [1.262, 5.08, -3.853], [-0.002, 7.268, -3.854], [3.782, 0.726, -3.854], [2.519, 7.269, -3.852], [1.259, 0.725, -3.852], [0.002, 2.906, -3.852], [2.516, 2.902, -3.852], [3.777, 5.088, -2.313], [1.259, 5.088, -2.313], [0.0, 7.268, -2.313], [3.777, 0.727, -2.313], [2.518, 7.268, -2.313], [1.259, 0.727, -2.313], [0.0, 2.907, -2.313], [2.518, 2.907, -2.313], [0.0, 5.814, -1.799], [2.518, 5.814, -1.799], [1.259, 7.995, -1.799], [0.0, 1.454, -1.799], [3.777, 7.995, -1.799], [2.518, 1.454, -1.799], [1.259, 3.634, -1.799], [3.777, 3.634, -1.799], [0.0, 5.814, -0.257], [2.518, 5.814, -0.257], [1.259, 7.995, -0.257], [0.0, 1.454, -0.257], [3.777, 7.995, -0.257], [2.518, 1.454, -0.257], [1.259, 3.634, -0.257], [3.777, 3.634, -0.257], [1.259, 6.541, 0.257], [3.777, 6.541, 0.257], [2.518, 8.722, 0.257], [1.259, 2.18, 0.257], [0.0, 0.0, 0.257], [3.777, 2.18, 0.257], [2.518, 4.361, 0.257], [0.0, 4.361, 0.257], [1.259, 6.541, 1.799], [3.777, 6.541, 1.799], [2.518, 8.722, 1.799], [1.259, 2.18, 1.799], [0.0, 0.0, 1.799], [3.777, 2.18, 1.799], [2.518, 4.361, 1.799], [0.0, 4.361, 1.799], [2.518, 7.268, 2.313], [0.0, 7.268, 2.313], [3.777, 0.727, 2.313], [2.518, 2.907, 2.313], [1.259, 0.727, 2.313], [0.0, 2.907, 2.313], [3.777, 5.088, 2.313], [1.259, 5.088, 2.313], [2.519, 7.266, 3.853], [-0.001, 7.265, 3.854], [3.774, 0.717, 3.852], [2.523, 2.902, 3.853], [1.258, 0.723, 3.853], [-0.004, 2.9, 3.858], [3.771, 5.085, 3.852], [1.254, 5.082, 3.854], [1.26, 7.991, 4.364], [3.776, 7.989, 4.368], [2.518, 1.448, 4.366], [-0.005, 5.81, 4.364], [2.514, 5.813, 4.365], [-0.004, 1.444, 4.368], [1.26, 3.626, 4.357], [3.776, 3.635, 4.371], [1.254, 7.983, 5.913], [3.768, 7.988, 5.915], [5.028, 5.806, 5.91], [2.514, 1.45, 5.914], [2.51, 5.814, 5.916], [5.036, 1.442, 5.918], [3.768, 3.63, 5.922], [1.257, 3.632, 5.903], [3.777, 2.171, 6.42], [-0.005, 8.708, 6.421], [1.248, 6.533, 6.423], [1.256, 2.181, 6.418], [5.036, 4.353, 6.421], [3.774, 6.535, 6.424], [2.509, 8.717, 6.423], [2.508, 4.36, 6.424], [3.776, 2.18, 8.005], [1.253, 2.179, 8.006], [5.037, 0.005, 8.007], [-0.005, 4.366, 8.008], [2.515, -0.002, 8.01], [2.518, 4.359, 8.009], [1.252, 6.546, 8.007], [3.778, 6.546, 8.01], [2.515, 2.904, 8.495], [3.771, 5.092, 8.498], [-0.003, 2.91, 8.496], [3.774, 0.726, 8.496], [2.515, 7.266, 8.499], [1.259, 0.727, 8.5], [-0.003, 7.275, 8.5], [1.26, 5.089, 8.494], [3.767, 2.181, 10.004], [3.768, 6.541, 10.011], [2.508, 4.36, 10.008], [5.029, 4.361, 10.008], [2.512, -0.001, 10.01], [5.027, 0.002, 10.009], [1.25, 2.18, 10.009], [1.25, 6.543, 10.006], [3.773, 7.977, 12.868], [3.775, 5.062, 12.839], [3.774, 2.135, 12.799], [1.256, 6.494, 12.8], [1.256, 3.613, 12.876], [1.257, 0.699, 12.849], [3.765, 6.49, 15.481], [3.765, 3.574, 15.45], [3.764, 9.408, 15.539]]}, "structure_relaxed_in_r2scan": {"lattice_angstrom": [[5.035, 0.0, 0.0], [0.0, 8.722, 0.0], [-0.024, 4.326, 30.091]], "species": ["Li", "Li", "Li", "Li", "Li", "Li", "Li", "Li", "Li", "Li", "Li", "C", "C", "C", "C", "C", "C", "C", "C", "C", "C", "C", "C", "C", "C", "C", "C", "C", "C", "C", "C", "C", "C", "C", "C", "C", "C", "C", "C", "C", "C", "C", "C", "C", "C", "C", "C", "C", "C", "C", "C", "C", "C", "C", "C", "C", "C", "C", "C", "C", "C", "C", "C", "C", "C", "C", "C", "C", "C", "C", "C", "C", "C", "C", "C", "C", "C", "C", "C", "C", "C", "C", "C", "C", "C", "C", "C", "C", "C", "C", "C", "C", "C", "C", "C", "C", "C", "C", "C", "C", "C", "C", "C", "C", "C", "C", "C", "C", "C", "C", "C", "C", "C", "C", "C", "C", "C", "C", "C", "C", "C", "C", "C", "C", "C", "C", "C", "C", "C", "C", "C", "C", "C", "C", "C", "C", "C", "C", "C", "C", "C", "C", "C", "C", "C", "C", "C", "C", "C", "C", "C", "C", "C", "C", "C", "C", "C", "C", "C", "C", "C", "C", "C", "C", "C", "C", "C", "C", "C", "C", "C", "Li", "Li", "Li", "Li", "Li", "Li", "Li", "Li", "Li", "Li", "Li", "Li", "Li", "Li", "Li", "Li", "Li"], "cartesian_positions_angstrom": [[1.26, 0.725, -14.861], [1.26, 3.634, -14.847], [1.26, 6.537, -14.838], [3.777, 5.088, -12.035], [3.777, 0.728, -12.061], [2.518, 2.909, -12.061], [2.518, 7.269, -12.062], [5.036, 2.909, -12.062], [5.036, 7.268, -12.062], [1.26, 5.089, -12.062], [1.26, 0.726, -12.037], [3.776, 6.543, -10.531], [3.778, 2.18, -10.533], [5.037, 4.36, -10.531], [2.52, 4.36, -10.528], [5.036, 8.721, -10.532], [1.258, 6.541, -10.531], [2.519, 0.001, -10.529], [1.258, 2.181, -10.529], [3.78, 5.09, -10.055], [2.518, 7.268, -10.054], [3.779, 0.727, -10.056], [5.033, 7.27, -10.055], [1.259, 5.086, -10.054], [2.519, 2.905, -10.054], [5.034, 2.908, -10.053], [1.258, 0.726, -10.051], [3.777, 5.09, -8.476], [2.518, 7.267, -8.472], [0.002, 7.269, -8.473], [1.259, 5.091, -8.471], [3.775, 0.727, -8.473], [1.259, 0.728, -8.468], [-0.0, 2.908, -8.47], [2.518, 2.91, -8.471], [1.26, 7.994, -7.976], [3.776, 3.638, -7.976], [5.034, 5.816, -7.974], [5.033, 1.454, -7.975], [2.518, 1.456, -7.974], [3.776, 7.994, -7.976], [1.258, 3.636, -7.976], [2.52, 5.815, -7.973], [5.035, 5.814, -6.423], [3.777, 3.636, -6.425], [5.035, 1.455, -6.423], [2.518, 1.456, -6.423], [3.776, 7.998, -6.424], [1.259, 7.997, -6.424], [1.258, 3.636, -6.424], [2.517, 5.814, -6.422], [2.518, 4.36, -5.914], [3.776, 6.544, -5.916], [5.035, 4.362, -5.914], [2.517, 8.724, -5.912], [3.777, 2.184, -5.915], [5.036, 0.002, -5.914], [1.258, 6.542, -5.914], [1.258, 2.182, -5.914], [3.777, 6.542, -4.371], [2.518, 4.36, -4.369], [-0.0, 4.36, -4.37], [3.776, 2.183, -4.37], [1.259, 6.541, -4.369], [1.26, 2.18, -4.37], [5.036, 0.004, -4.37], [2.516, 8.723, -4.368], [3.777, 5.088, -3.856], [1.258, 5.086, -3.855], [0.0, 7.272, -3.856], [3.776, 0.729, -3.856], [2.518, 7.269, -3.855], [1.258, 0.728, -3.854], [0.001, 2.907, -3.856], [2.517, 2.907, -3.854], [3.777, 5.088, -2.313], [1.259, 5.088, -2.313], [0.0, 7.268, -2.313], [3.777, 0.727, -2.313], [2.518, 7.268, -2.313], [1.259, 0.727, -2.313], [0.0, 2.907, -2.313], [2.518, 2.907, -2.313], [0.0, 5.814, -1.799], [2.518, 5.814, -1.799], [1.259, 7.995, -1.799], [0.0, 1.454, -1.799], [3.777, 7.995, -1.799], [2.518, 1.454, -1.799], [1.259, 3.634, -1.799], [3.777, 3.634, -1.799], [0.0, 5.814, -0.257], [2.518, 5.814, -0.257], [1.259, 7.995, -0.257], [0.0, 1.454, -0.257], [3.777, 7.995, -0.257], [2.518, 1.454, -0.257], [1.259, 3.634, -0.257], [3.777, 3.634, -0.257], [1.259, 6.541, 0.257], [3.777, 6.541, 0.257], [2.518, 8.722, 0.257], [1.259, 2.18, 0.257], [0.0, 0.0, 0.257], [3.777, 2.18, 0.257], [2.518, 4.361, 0.257], [0.0, 4.361, 0.257], [1.259, 6.541, 1.799], [3.777, 6.541, 1.799], [2.518, 8.722, 1.799], [1.259, 2.18, 1.799], [0.0, 0.0, 1.799], [3.777, 2.18, 1.799], [2.518, 4.361, 1.799], [0.0, 4.361, 1.799], [2.518, 7.268, 2.313], [0.0, 7.268, 2.313], [3.777, 0.727, 2.313], [2.518, 2.907, 2.313], [1.259, 0.727, 2.313], [0.0, 2.907, 2.313], [3.777, 5.088, 2.313], [1.259, 5.088, 2.313], [2.519, 7.268, 3.857], [-0.003, 7.266, 3.858], [3.776, 0.726, 3.857], [2.512, 2.91, 3.858], [1.259, 0.727, 3.857], [0.004, 2.91, 3.856], [3.778, 5.089, 3.854], [1.258, 5.086, 3.856], [1.258, 7.994, 4.363], [3.776, 7.996, 4.372], [2.518, 1.456, 4.367], [0.0, 5.811, 4.366], [2.518, 5.813, 4.363], [-0.0, 1.456, 4.366], [1.257, 3.637, 4.373], [3.777, 3.634, 4.358], [1.262, 7.999, 5.914], [3.775, 7.998, 5.924], [5.035, 5.815, 5.917], [2.518, 1.455, 5.92], [2.517, 5.815, 5.916], [5.033, 1.456, 5.917], [3.776, 3.633, 5.91], [1.26, 3.634, 5.923], [3.776, 2.182, 6.416], [0.003, 8.724, 6.414], [1.258, 6.546, 6.413], [1.258, 2.178, 6.415], [5.034, 4.361, 6.413], [3.777, 6.542, 6.417], [2.516, 8.724, 6.42], [2.52, 4.361, 6.418], [3.775, 2.18, 7.996], [1.257, 2.184, 7.997], [5.036, 0.001, 7.996], [-0.001, 4.36, 7.996], [2.518, -0.0, 7.999], [2.518, 4.36, 7.999], [1.257, 6.54, 7.994], [3.775, 6.542, 7.998], [2.517, 2.907, 8.472], [3.776, 5.088, 8.473], [-0.002, 2.907, 8.472], [3.776, 0.727, 8.472], [2.516, 7.268, 8.471], [1.26, 0.729, 8.472], [-0.002, 7.269, 8.47], [1.258, 5.086, 8.471], [3.777, 2.181, 9.982], [3.776, 6.54, 10.005], [2.518, 4.36, 10.004], [5.036, 4.36, 10.003], [2.518, -0.002, 10.004], [5.036, -0.002, 10.003], [1.259, 2.179, 10.004], [1.259, 6.541, 9.979], [3.779, 7.96, 12.802], [3.779, 5.056, 12.79], [3.779, 2.146, 12.815], [1.262, 6.507, 12.798], [1.261, 3.599, 12.782], [1.261, 0.695, 12.772], [3.754, 6.502, 15.282], [3.754, 3.6, 15.274], [3.754, 9.412, 15.258]]}}, {"contact_face": "(211)", "contact_strains_percent": [2.4, -3.4], "area_angstrom2": 43.9, "formula": "C160Li27", "electron_barrier_eV": 4.0, "hole_barrier_eV": 1.3, "interface_energy_J_per_m2": 1.89, "k_mesh": [6, 4, 1], "largest_force_eV_per_angstrom": 0.337, "relaxation_settled": true, "thickest_mixed_layer_angstrom": 0.0, "contact_atoms": 27, "contact_atoms_over_3.6_angstrom_from_the_semiconductors": 11, "structure_from_the_learned_potential": {"lattice_angstrom": [[5.035, 0.0, 0.0], [0.0, 8.722, 0.0], [1.268, 3.133, 30.535]], "species": ["Li", "Li", "Li", "Li", "Li", "Li", "Li", "Li", "Li", "Li", "C", "C", "C", "C", "C", "C", "C", "C", "C", "C", "C", "C", "C", "C", "C", "C", "C", "C", "C", "C", "C", "C", "C", "C", "C", "C", "C", "C", "C", "C", "C", "C", "C", "C", "C", "C", "C", "C", "C", "C", "C", "C", "C", "C", "C", "C", "C", "C", "C", "C", "C", "C", "C", "C", "C", "C", "C", "C", "C", "C", "C", "C", "C", "C", "C", "C", "C", "C", "C", "C", "C", "C", "C", "C", "C", "C", "C", "C", "C", "C", "C", "C", "C", "C", "C", "C", "C", "C", "C", "C", "C", "C", "C", "C", "C", "C", "C", "C", "C", "C", "C", "C", "C", "C", "C", "C", "C", "C", "C", "C", "C", "C", "C", "C", "C", "C", "C", "C", "C", "C", "C", "C", "C", "C", "C", "C", "C", "C", "C", "C", "C", "C", "C", "C", "C", "C", "C", "C", "C", "C", "C", "C", "C", "C", "C", "C", "C", "C", "C", "C", "C", "C", "C", "C", "C", "C", "C", "C", "C", "C", "Li", "Li", "Li", "Li", "Li", "Li", "Li", "Li", "Li", "Li", "Li", "Li", "Li", "Li", "Li", "Li", "Li"], "cartesian_positions_angstrom": [[3.764, 8.618, -12.677], [3.754, 3.148, -12.852], [1.258, 3.616, -10.025], [2.518, 5.823, -10.021], [-0.001, 5.823, -10.023], [1.259, 8.024, -10.015], [5.025, 1.458, -9.996], [2.53, 1.459, -9.994], [3.776, 3.648, -9.974], [3.777, 7.99, -9.957], [1.257, 5.092, -8.511], [3.774, 5.094, -8.51], [2.513, 7.273, -8.499], [-0.005, 2.909, -8.503], [2.514, 2.911, -8.499], [0.003, 7.266, -8.504], [1.26, 0.735, -8.499], [3.779, 0.726, -8.497], [2.517, 5.816, -8.018], [1.252, 3.641, -8.017], [-0.002, 5.814, -8.018], [1.254, 8.002, -8.014], [0.0, 1.458, -8.01], [3.776, 3.642, -8.011], [2.526, 1.456, -8.006], [3.782, 7.993, -8.005], [1.261, 3.635, -6.434], [2.522, 5.815, -6.435], [3.778, 3.646, -6.434], [-0.002, 5.823, -6.435], [0.0, 1.462, -6.43], [1.26, 7.999, -6.431], [2.524, 1.454, -6.422], [3.78, 8.001, -6.426], [2.519, 4.362, -5.922], [3.778, 2.191, -5.922], [3.774, 6.548, -5.918], [1.264, 6.543, -5.922], [5.041, 4.368, -5.928], [1.26, 2.182, -5.921], [2.519, -0.001, -5.913], [0.004, 0.008, -5.92], [2.515, 4.362, -4.37], [3.784, 2.182, -4.372], [3.78, 6.546, -4.37], [1.261, 6.54, -4.372], [1.261, 2.177, -4.371], [2.516, -0.002, -4.363], [5.037, 4.357, -4.373], [-0.001, -0.001, -4.368], [3.78, 5.09, -3.856], [1.258, 5.088, -3.855], [0.008, 7.265, -3.858], [3.775, 0.732, -3.861], [2.517, 7.263, -3.858], [1.257, 0.725, -3.852], [0.002, 2.904, -3.854], [2.522, 2.905, -3.862], [3.777, 5.088, -2.313], [1.259, 5.088, -2.313], [0.0, 7.268, -2.313], [3.777, 0.727, -2.313], [2.518, 7.268, -2.313], [1.259, 0.727, -2.313], [0.0, 2.907, -2.313], [2.518, 2.907, -2.313], [0.0, 5.814, -1.799], [2.518, 5.814, -1.799], [1.259, 7.995, -1.799], [0.0, 1.454, -1.799], [3.777, 7.995, -1.799], [2.518, 1.454, -1.799], [1.259, 3.634, -1.799], [3.777, 3.634, -1.799], [0.0, 5.814, -0.257], [2.518, 5.814, -0.257], [1.259, 7.995, -0.257], [0.0, 1.454, -0.257], [3.777, 7.995, -0.257], [2.518, 1.454, -0.257], [1.259, 3.634, -0.257], [3.777, 3.634, -0.257], [1.259, 6.541, 0.257], [3.777, 6.541, 0.257], [2.518, 8.722, 0.257], [1.259, 2.18, 0.257], [0.0, 0.0, 0.257], [3.777, 2.18, 0.257], [2.518, 4.361, 0.257], [0.0, 4.361, 0.257], [1.259, 6.541, 1.799], [3.777, 6.541, 1.799], [2.518, 8.722, 1.799], [1.259, 2.18, 1.799], [0.0, 0.0, 1.799], [3.777, 2.18, 1.799], [2.518, 4.361, 1.799], [0.0, 4.361, 1.799], [2.518, 7.268, 2.313], [0.0, 7.268, 2.313], [3.777, 0.727, 2.313], [2.518, 2.907, 2.313], [1.259, 0.727, 2.313], [0.0, 2.907, 2.313], [3.777, 5.088, 2.313], [1.259, 5.088, 2.313], [2.518, 7.262, 3.85], [-0.004, 7.268, 3.856], [3.777, 0.733, 3.855], [2.52, 2.908, 3.858], [1.255, 0.728, 3.852], [0.0, 2.911, 3.858], [3.777, 5.089, 3.86], [1.264, 5.085, 3.861], [1.26, 7.995, 4.362], [3.773, 8.001, 4.363], [0.001, 1.458, 4.365], [1.261, 3.628, 4.374], [5.038, 5.812, 4.368], [2.519, 5.813, 4.378], [3.778, 3.635, 4.366], [2.513, 1.457, 4.366], [1.262, 7.997, 5.906], [0.001, 5.819, 5.914], [3.776, 7.993, 5.909], [1.26, 3.635, 5.915], [0.002, 1.454, 5.903], [3.774, 3.635, 5.909], [2.519, 5.815, 5.924], [2.514, 1.454, 5.911], [3.778, 6.541, 6.423], [0.002, 8.724, 6.422], [2.517, 4.359, 6.426], [2.519, -0.0, 6.421], [3.78, 2.179, 6.422], [1.258, 6.546, 6.425], [0.001, 4.361, 6.418], [1.254, 2.183, 6.423], [2.516, 4.363, 7.972], [3.773, 6.543, 7.969], [5.036, 4.359, 7.971], [3.781, 2.18, 7.971], [5.037, 0.003, 7.972], [1.255, 2.178, 7.973], [1.261, 6.541, 7.972], [2.517, 0.0, 7.964], [3.772, 0.725, 8.475], [2.518, 2.907, 8.47], [-0.0, 7.266, 8.472], [3.775, 5.09, 8.47], [1.264, 0.724, 8.473], [2.517, 7.272, 8.471], [1.261, 5.09, 8.472], [5.035, 2.908, 8.477], [3.773, 0.73, 10.062], [2.514, 2.908, 10.055], [1.257, 0.733, 10.059], [2.515, 7.27, 10.057], [5.034, 7.272, 10.057], [3.768, 5.087, 10.056], [1.255, 5.087, 10.057], [5.029, 2.908, 10.06], [2.515, 1.454, 10.556], [3.773, 7.996, 10.553], [1.258, 7.999, 10.552], [1.252, 3.632, 10.554], [5.032, 1.456, 10.559], [3.774, 3.634, 10.554], [2.512, 5.815, 10.552], [5.028, 5.814, 10.55], [2.507, 2.922, 12.027], [2.507, 7.262, 12.052], [1.244, 0.73, 12.065], [3.773, 0.73, 12.066], [1.244, 5.086, 12.064], [3.77, 5.086, 12.064], [5.025, 7.265, 12.044], [5.024, 2.9, 12.083], [2.51, 5.796, 14.848], [2.504, -0.008, 14.706], [2.509, 2.853, 14.839], [5.025, 7.181, 14.852], [5.026, 1.22, 15.531], [5.027, 4.262, 15.154], [2.501, 7.609, 17.442], [2.513, 1.599, 17.554], [2.511, 4.571, 17.542]]}, "structure_relaxed_in_r2scan": {"lattice_angstrom": [[5.035, 0.0, 0.0], [0.0, 8.722, 0.0], [1.267, 3.141, 30.182]], "species": ["Li", "Li", "Li", "Li", "Li", "Li", "Li", "Li", "Li", "Li", "C", "C", "C", "C", "C", "C", "C", "C", "C", "C", "C", "C", "C", "C", "C", "C", "C", "C", "C", "C", "C", "C", "C", "C", "C", "C", "C", "C", "C", "C", "C", "C", "C", "C", "C", "C", "C", "C", "C", "C", "C", "C", "C", "C", "C", "C", "C", "C", "C", "C", "C", "C", "C", "C", "C", "C", "C", "C", "C", "C", "C", "C", "C", "C", "C", "C", "C", "C", "C", "C", "C", "C", "C", "C", "C", "C", "C", "C", "C", "C", "C", "C", "C", "C", "C", "C", "C", "C", "C", "C", "C", "C", "C", "C", "C", "C", "C", "C", "C", "C", "C", "C", "C", "C", "C", "C", "C", "C", "C", "C", "C", "C", "C", "C", "C", "C", "C", "C", "C", "C", "C", "C", "C", "C", "C", "C", "C", "C", "C", "C", "C", "C", "C", "C", "C", "C", "C", "C", "C", "C", "C", "C", "C", "C", "C", "C", "C", "C", "C", "C", "C", "C", "C", "C", "C", "C", "C", "C", "C", "C", "Li", "Li", "Li", "Li", "Li", "Li", "Li", "Li", "Li", "Li", "Li", "Li", "Li", "Li", "Li", "Li", "Li"], "cartesian_positions_angstrom": [[3.767, 8.815, -12.609], [3.763, 3.16, -12.799], [1.266, 3.607, -10.008], [2.53, 5.804, -10.021], [0.002, 5.803, -10.02], [1.267, 8.01, -9.975], [5.039, 1.446, -10.004], [2.53, 1.446, -10.003], [3.784, 3.623, -9.972], [3.785, 7.973, -9.964], [1.265, 5.075, -8.476], [3.784, 5.079, -8.489], [2.526, 7.255, -8.473], [0.006, 2.9, -8.476], [2.526, 2.899, -8.474], [0.009, 7.255, -8.475], [1.267, 0.719, -8.468], [3.787, 0.717, -8.467], [2.523, 5.801, -8.002], [1.265, 3.623, -7.999], [0.008, 5.802, -8.007], [1.267, 7.983, -7.998], [0.01, 1.45, -7.996], [3.785, 3.627, -7.997], [2.528, 1.447, -7.991], [3.786, 7.983, -7.992], [1.262, 3.633, -6.414], [2.519, 5.811, -6.421], [3.776, 3.636, -6.42], [-0.001, 5.811, -6.429], [-0.001, 1.451, -6.419], [1.257, 7.991, -6.417], [2.521, 1.45, -6.409], [3.774, 7.991, -6.415], [2.52, 4.361, -5.913], [3.78, 2.183, -5.919], [3.779, 6.536, -5.92], [1.256, 6.535, -5.924], [5.036, 4.361, -5.922], [1.258, 2.176, -5.915], [2.515, -0.004, -5.914], [-0.001, -0.002, -5.918], [2.515, 4.361, -4.363], [3.773, 2.18, -4.367], [3.778, 6.54, -4.37], [1.257, 6.537, -4.371], [1.259, 2.174, -4.362], [2.513, -0.007, -4.363], [5.028, 4.362, -4.369], [-0.008, -0.004, -4.367], [3.771, 5.089, -3.853], [1.255, 5.084, -3.856], [0.001, 7.265, -3.857], [3.771, 0.727, -3.857], [2.516, 7.259, -3.854], [1.252, 0.718, -3.854], [-0.002, 2.906, -3.857], [2.516, 2.908, -3.856], [3.777, 5.088, -2.313], [1.259, 5.088, -2.313], [0.0, 7.268, -2.313], [3.777, 0.727, -2.313], [2.518, 7.268, -2.313], [1.259, 0.727, -2.313], [0.0, 2.907, -2.313], [2.518, 2.907, -2.313], [0.0, 5.814, -1.799], [2.518, 5.814, -1.799], [1.259, 7.995, -1.799], [0.0, 1.454, -1.799], [3.777, 7.995, -1.799], [2.518, 1.454, -1.799], [1.259, 3.634, -1.799], [3.777, 3.634, -1.799], [0.0, 5.814, -0.257], [2.518, 5.814, -0.257], [1.259, 7.995, -0.257], [0.0, 1.454, -0.257], [3.777, 7.995, -0.257], [2.518, 1.454, -0.257], [1.259, 3.634, -0.257], [3.777, 3.634, -0.257], [1.259, 6.541, 0.257], [3.777, 6.541, 0.257], [2.518, 8.722, 0.257], [1.259, 2.18, 0.257], [0.0, 0.0, 0.257], [3.777, 2.18, 0.257], [2.518, 4.361, 0.257], [0.0, 4.361, 0.257], [1.259, 6.541, 1.799], [3.777, 6.541, 1.799], [2.518, 8.722, 1.799], [1.259, 2.18, 1.799], [0.0, 0.0, 1.799], [3.777, 2.18, 1.799], [2.518, 4.361, 1.799], [0.0, 4.361, 1.799], [2.518, 7.268, 2.313], [0.0, 7.268, 2.313], [3.777, 0.727, 2.313], [2.518, 2.907, 2.313], [1.259, 0.727, 2.313], [0.0, 2.907, 2.313], [3.777, 5.088, 2.313], [1.259, 5.088, 2.313], [2.519, 7.265, 3.853], [-0.008, 7.266, 3.853], [3.772, 0.735, 3.853], [2.525, 2.907, 3.857], [1.257, 0.726, 3.852], [0.001, 2.907, 3.856], [3.778, 5.089, 3.857], [1.261, 5.083, 3.856], [1.254, 7.992, 4.362], [3.774, 8.003, 4.364], [-0.001, 1.452, 4.372], [1.264, 3.629, 4.37], [5.039, 5.813, 4.368], [2.517, 5.812, 4.374], [3.78, 3.637, 4.374], [2.512, 1.455, 4.366], [1.254, 7.993, 5.906], [-0.004, 5.821, 5.914], [3.776, 7.997, 5.908], [1.255, 3.632, 5.913], [-0.006, 1.45, 5.913], [3.775, 3.634, 5.918], [2.517, 5.814, 5.918], [2.515, 1.447, 5.906], [3.773, 6.546, 6.425], [-0.0, 8.722, 6.424], [2.513, 4.358, 6.422], [2.514, -0.004, 6.417], [3.77, 2.176, 6.42], [1.258, 6.542, 6.424], [0.0, 4.365, 6.419], [1.256, 2.176, 6.412], [2.515, 4.361, 7.976], [3.775, 6.54, 7.975], [5.036, 4.364, 7.973], [3.778, 2.183, 7.972], [5.036, -0.003, 7.973], [1.255, 2.177, 7.965], [1.258, 6.535, 7.975], [2.518, -0.002, 7.966], [3.776, 0.727, 8.469], [2.514, 2.904, 8.471], [0.0, 7.266, 8.472], [3.775, 5.086, 8.476], [1.261, 0.724, 8.47], [2.514, 7.268, 8.472], [1.258, 5.085, 8.479], [5.037, 2.909, 8.472], [3.774, 0.726, 10.051], [2.516, 2.915, 10.055], [1.257, 0.727, 10.05], [2.518, 7.261, 10.054], [5.032, 7.261, 10.049], [3.775, 5.092, 10.057], [1.254, 5.09, 10.058], [5.032, 2.917, 10.052], [2.516, 1.458, 10.524], [3.774, 7.995, 10.524], [1.257, 7.993, 10.522], [1.255, 3.638, 10.535], [5.033, 1.46, 10.539], [3.776, 3.64, 10.535], [2.514, 5.809, 10.537], [5.033, 5.812, 10.535], [2.516, 2.917, 12.032], [2.516, 7.262, 12.039], [1.241, 0.732, 12.058], [3.79, 0.732, 12.06], [1.254, 5.088, 12.068], [3.777, 5.089, 12.069], [5.034, 7.266, 12.025], [5.033, 2.897, 12.082], [2.511, 5.796, 14.808], [2.512, -0.007, 14.613], [2.512, 2.802, 14.88], [5.028, 7.17, 14.768], [5.031, 1.106, 15.666], [5.03, 4.215, 14.933], [2.512, 7.664, 17.214], [2.516, 1.652, 17.461], [2.515, 4.642, 17.349]]}}], "notes_on_the_results": {"notes": ["in cell 3 the thin contact has sheared, changed its structure or lost its order, as most atoms in its middle have left its crystal's sites, and the interface energy includes what that gained"]}, "run_times": ["structure search with the learned potential PET-MAD, 4 runs (170 to 192 atoms): 1,003 to 1,438 s each on 16 vCPUs (AMD EPYC).", "r²SCAN relaxation in our DFT code, 4 runs (170 to 192 atoms): 123 to 274 s each on 16 vCPUs (AMD EPYC, Intel Xeon).", "r²SCAN single point in our DFT code (192 atoms): 315 s on 16 vCPUs (Intel Xeon).", "r²SCAN single point in our DFT code, 3 runs (170 to 188 atoms): 93 to 212 s each on 16 vCPUs (AMD EPYC, Intel Xeon)."]}